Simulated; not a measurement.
{"film": "amorphous In–Ga oxide (In:Ga = 2:1)", "defect": "one added H", "method": "Plane-wave PAW DFT in VASP 6.6.1, with the potentials In_d, Ga_d_GW, Zn, O and H, at 450 eV, in a periodic amorphous cell of about 72 metal atoms, made self-consistent at the one k-point (¼, ¼, ¼). Each run begins with a rough one in PBEsol, which in a charged cell gives a BRMIX warning, as it starts from neutral atoms. Every run is a single point at a structure that r²SCAN relaxed in our DFT code, in a cell that a learned potential had quenched. A defect's structure is a minimum from a search about one site. It needn't be the lowest there, nor its charge the stable one. The cell has one defect for about 100 O, and a uniform background cancels any charge. Its O are matched to the perfect film's by the least movement, which also names any vacant site, and a distance from the defect is from the nearest of that site and its H. r²SCAN and LAK are meta-GGAs, and HSE06 is a screened hybrid. A quadrupole coupling, as NMR sees it, is C_Q = eQV_zz/h, where V_zz is the largest principal value in size of the electric field gradient at the nucleus, with the atoms at rest and no spin. η is that tensor's asymmetry, from 0 to 1, and near 1 the sign of C_Q means little. Q is 2.85783 for ²H, −25.58 for ¹⁷O, 772 for ¹¹⁵In, 107 for ⁷¹Ga and 122 for ⁶⁷Zn, in mb (Pyykkö, Mol. Phys. 116, 1328, 2018), the last good to 8%. The cores are frozen, so their polarisation is left out. The atoms described are any H, any hydroxyl's O, the nearest metal to any H on metal and, where electrons are trapped, the nearby metal or pair of metals whose spheres gain most s electrons in r²SCAN. Beside an H, those must also match the metals that hold the electrons in our DFT code. If that leaves no O or no metal, the most changed one is added, which is that within 4 Å whose 1s level the defect moves most, up or down. In, Ga and Zn count as bonded to O within 2.65, 2.35 and 2.5 Å, and to H within 2.45, 2.2 and 2.25, and H to O within 1.3.", "film's_making": "The film is modelled by 8 cubic, periodic and stoichiometric cells of 180 atoms, with no surface and no hydrogen of their own. A learned potential cooled each from a melt, at 10 K/ps from 1,900 to 700 K, at no pressure. r²SCAN relaxed the cells to zero pressure, though a cube keeps a shear stress of about 1 GPa, and aged them: it put a vacancy (neutral, and +2) or a proton at each O, or a hydride beside each metal atom, relaxed, undid that and relaxed again, and kept any form that was over 0.04 eV lower with no O–O or metal–metal bond. A wider search can still find lower ones. A sputtered or ALD film isn't made so, and its structure may differ.", "known_errors": "Against PySCF's r²SCAN with all electrons in 11 small molecules, the gradients at In, Ga and Zn were on average 10 to 12% too small with the usual potentials, and 2 to 4% with semicore ones, which free the next s and p shells. With either they were about 4% too small at O, and 3% too large at H. In four cells of amorphous InGaZnO₄, semicore potentials raised In's by 10%, Ga's by 9% and Zn's by 4%. No value here is corrected for that. In five defects' cells with the usual potentials, a cutoff of 600 eV or four k-points moved an element's in r²SCAN by under 1% on average. No larger cell was tried, and no second code has repeated a film.", "lab_check": "Against seven measured couplings of Zn, Ga and O in crystalline oxides and hydroxides, r²SCAN's median miss was 20%, which misses our bar of 15%, LAK's 20% and HSE06's 18%. r²SCAN's were 20 to 26% too small at three Ga, 43% at the one Zn, and up to 17% too large at three O. With semicore potentials, which we tried afterwards, its median miss was 18%. We found none at In or H, or in a film.", "series": "Quadrupole couplings: added H atoms in amorphous In–Ga oxide (In:Ga = 2:1)", "cell": {"name": "cell 8, site 176", "atoms_with_no_defect": "In48 Ga24 O108", "side_Å": 13.11, "film's_density_g/cm³": 6.44}, "charge": "−1", "hydrogen_is": "a hydroxyl", "atoms_within_4_Å_of_the_defect_or_described_below,_by_their_numbers_in_this_cell,_xyz_in_Å": "H 180: 0.00 0.00 0.00; O 108: 0.79 -0.16 0.58; O 134: -1.59 0.12 -0.72; In 23: -0.06 -1.44 2.10; O 159: 1.00 1.94 -1.46; O 93: -0.31 -2.63 0.22; In 39: 1.79 -1.91 -0.58; O 137: 0.65 -1.33 -2.25; In 26: 2.13 1.65 0.29; In 19: -1.14 2.17 -1.15; In 1: -1.40 -1.80 -1.54; Ga 50: -2.63 0.42 0.78; O 176: -1.68 2.01 1.09; O 125: -2.13 -0.89 1.99; O 160: 3.06 -0.03 -0.92; O 73: 0.33 0.41 3.38; In 9: 2.21 0.70 -2.80; O 158: 0.97 3.23 1.38; In 15: -0.57 2.24 2.84; O 145: 2.16 -1.72 2.59; O 98: 3.36 0.98 1.90; In 7: -5.04 1.47 1.01", "about_this_form": ["A wider search in r²SCAN has since found a lower form at this site and charge.", "Its H is bonded as at charge +1, and metals nearby trap the two further electrons. Except in Ga-rich films with no In, such forms nearly always lie over their site's form at +1 in HSE06, even with the Fermi level at the conduction edge.", "The film doesn't go back once this defect is undone, so its changes include a lasting rearrangement."], "nuclei": [{"nucleus": "²H of atom 180", "is": "a hydroxyl's H", "neighbours_(and_how_many_O_each_metal_has)": "nearest O at 0.991 and 1.75 Å; its O has In at 2.16 Å (6 O), In at 2.27 Å (6 O), In at 2.32 Å (6 O)", "C_Q_MHz": {"r²SCAN": 0.213, "LAK": 0.21, "HSE06": 0.214}, "η": {"r²SCAN": 0.06, "LAK": 0.07, "HSE06": 0.06}}, {"nucleus": "¹⁷O of atom 108", "is": "a hydroxyl's O", "neighbours_(and_how_many_O_each_metal_has)": "In at 2.16 Å (6 O), In at 2.27 Å (6 O), In at 2.32 Å (6 O); H at 0.991 Å", "from_the_defect_Å": 0.99, "in_the_perfect_film": "In at 2.09 Å (6 O), In at 2.17 Å (6 O), In at 2.22 Å (6 O)", "moved_from_there_Å": 0.35, "in_the_perfect_film_in_r²SCAN": {"C_Q_MHz": 5.94, "η": 0.49}, "C_Q_MHz": {"r²SCAN": -4.37, "LAK": -4.75, "HSE06": -4.31}, "η": {"r²SCAN": 0.59, "LAK": 0.51, "HSE06": 0.64}}, {"nucleus": "¹¹⁵In of atom 7", "is": "a metal with a share of the trapped electrons", "neighbours": "O at 2.06, 2.11 and 2.13 Å; nearest metal Ga at 2.64 Å", "from_the_defect_Å": 5.34, "in_the_perfect_film": "O at 2.05, 2.08, 2.11, 2.16 and 2.27 Å; nearest metal In at 2.94 Å", "moved_from_there_Å": 0.72, "s_electrons_gained_in_r²SCAN": 0.11, "in_the_perfect_film_in_r²SCAN": {"C_Q_MHz": -187, "η": 0.89}, "C_Q_MHz": {"r²SCAN": 352, "LAK": 355, "HSE06": 372}, "η": {"r²SCAN": 0.06, "LAK": 0.13, "HSE06": 0.09}}, {"nucleus": "⁷¹Ga of atom 50", "is": "a metal with a share of the trapped electrons", "neighbours": "O at 1.85, 1.85 and 1.88 Å; nearest metal In at 2.64 Å", "from_the_defect_Å": 2.77, "in_the_perfect_film": "O at 1.83, 1.84, 1.86 and 1.87 Å; nearest metal In at 3.00 Å", "moved_from_there_Å": 0.3, "s_electrons_gained_in_r²SCAN": 0.07, "in_the_perfect_film_in_r²SCAN": {"C_Q_MHz": 14.7, "η": 0.56}, "C_Q_MHz": {"r²SCAN": 8.3, "LAK": 8.9, "HSE06": 8.5}, "η": {"r²SCAN": 0.56, "LAK": 0.64, "HSE06": 0.57}}], "other_atoms_within_4_Å": {"columns": "the atom (and its neighbours), its distance from the defect in Å, C_Q in MHz in the perfect film in r²SCAN, the same here in r²SCAN, LAK and HSE06, and η here in r²SCAN", "rows": ["O 134 (In2Ga) 1.75 5.41 4.33 4.05 4.52 0.18", "In 23 (6 O) 2.55 -233 -158 -156 -166 0.59", "O 159 (In4) 2.62 -1.71 1.75 1.61 1.84 0.73", "O 93 (In4) 2.66 2.24 -2.40 -2.31 -2.51 0.98", "In 39 (6 O) 2.68 -123 199 196 207 0.47", "O 137 (In4) 2.69 1.50 3.84 3.55 4.11 0.39", "In 26 (6 O) 2.71 -214 -176 -175 -184 0.24", "In 19 (6 O, was 5 O) 2.71 -251 157 156 163 0.71", "In 1 (6 O, was 5 O) 2.75 216 -82 -81 -86 0.65", "O 176 (In2Ga) 2.84 4.40 4.94 4.64 5.16 0.50", "O 125 (InGa2) 3.05 5.29 4.95 4.54 5.21 0.20", "O 160 (In4) 3.20 -3.70 -3.66 -3.47 -3.82 0.54", "O 73 (In4) 3.42 1.93 2.37 2.24 2.48 0.49", "In 9 (7 O, was 6 O) 3.64 215 -159 -158 -168 0.91", "O 158 (In3Ga) 3.64 -3.40 -2.85 -2.81 -2.89 0.93", "In 15 (5 O) 3.66 151 196 -194 -206 0.99", "O 145 (In3Ga) 3.79 2.85 -2.52 -2.38 -2.61 0.81", "O 98 (In4) 3.98 2.73 2.13 2.00 2.24 0.85"]}, "run_times": ["r²SCAN ground state, with core levels and field gradients, in VASP, 2 runs (180 to 181 atoms): 666 to 670 s each on 16 vCPUs (AMD EPYC, Intel Xeon).", "LAK ground state, with core levels and field gradients, in VASP (181 atoms): 1,034 s on 16 vCPUs (AMD EPYC).", "HSE06 ground state, with core levels and field gradients, in VASP (181 atoms): 3,943 s on 16 vCPUs (AMD EPYC)."]}